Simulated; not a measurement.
{"formula": "Y2AgAu3Zn4", "space_group": "P-4m2", "property": "Bader charges", "method": {"name": "r²SCAN, with Bader's analysis of the density", "program": "our DFT code", "known_error": "In our tests on over 100 crystals, our DFT code's and VASP's mean charges of an element differed by 0.01 e in the median, and by about 0.3 e at most, in perchlorates, where our DFT code's match a calculation with all the electrons."}, "notes": ["Sites are numbered by element in the order of the structure's list, and are given only where an element's atoms differ by 0.05 e or more.", "A Bader charge is not an oxidation state: in a salt it's usually smaller, and in an alloy it also counts how the atoms share the space.", "Our own script averages the atoms' charges, and gives any maximum of the density on a bond between two like atoms of a non-metal or metalloid to those atoms.", "Electrons between the atoms, as in an electride, count as an atom's unless the density has a maximum there.", "The values leave out spin–orbit coupling."], "values": {"mean_charges_e": {"Y": 1.81, "Ag": -0.31, "Au": -1.28, "Zn": 0.13}, "charges_of_unlike_sites_e": {"Au1": -0.91, "Au2": -1.46, "Zn1": 0.26, "Zn2": 0.26, "Zn3": 0.0}, "mean_basin_volumes_Å3": {"Y": 16.5, "Ag": 19.8, "Au": 26.0, "Zn": 15.4}}, "structure": {"cell": {"a": 4.075, "c": 11.581}, "sites": [["Y", "2g", 0, 0.5, 0.2553], ["Ag", "1a", 0, 0, 0], ["Au", "1b", 0.5, 0.5, 0], ["Au", "2g", 0, 0.5, 0.6442], ["Zn", "1c", 0.5, 0.5, 0.5], ["Zn", "1d", 0, 0, 0.5], ["Zn", "2g", 0, 0.5, 0.8612]], "relaxed_in": "r²SCAN", "starting_structure": "a calculated one from the Alexandria database"}, "ground_state": {"method": "r²SCAN", "program": "our DFT code", "energy_above_hull_meV_per_atom": 45, "magnetic_order": "none"}, "run_times": {"this_property": ["Our DFT code, r²SCAN single point with Bader charges (10 atoms, 432 k-points): 35 s on 4 vCPUs (AMD EPYC)."]}}